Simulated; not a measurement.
{"formula": "Co2F5", "space_group": "P-1", "property": "orbital make-up of the electronic states", "method": {"name": "r²SCAN+U (U = 2.3 eV on Co), with Löwdin's projections of the states", "program": "our DFT code", "known_error": "In our tests on eleven compounds of Cr to Ni, VASP's U, which acts on other orbitals than our DFT code's, gave the d states 1 to 9 points more of the valence edge, in one made the lowest empty state another band's, and moved the d states' centre up by up to 0.4 eV and the anion's p down by up to 0.6 in the five where those were compared, while another choice of orbitals often changes a share by 10 to 60% of itself."}, "notes": ["Our DFT code projects the states on free atoms' orbitals, made orthogonal by Löwdin's method, and our own script averages over energy, so counts and shares are approximate.", "A shell's centre is the mean energy of the middle 80% of its filled states, over all its element's atoms, and its marks are the means around their 10% and 90% points. Its count includes its share of the bonds, so a formally empty shell has one too.", "What a shell has below the lowest energy that is counted, as in the 2s bands of N, O and F, is left out, so its count can be short.", "Energies are from the valence-band top, and states are counted down to −12 eV. A shell may have gaps between its marks, so its centre is a mean and needn't be a level. Weight in a distant band can pull a mark far out, and the centre too.", "The U lowers the filled states of the shell that it acts on and raises the empty ones, so these figures depend on its size.", "The shares of the highest filled and the lowest empty state are means over any states that are degenerate with them. Those within 0.3 eV can differ, since a flatter band nearby can outweigh that state.", "The rest of the states lies in shells that aren't named, such as most elements' outer s, or in no orbital, as between the atoms. Most metals' empty p shells aren't projected on, so their neighbours' counts and shares take in part of that weight.", "The remaining notes are on the crystal's structure and ground state.", "In our tests on five chlorides and bromides, the gap in r²SCAN with a U was up to 1.5 eV too narrow. We have tested no fluoride, whose gap may be several eV too narrow.", "r²SCAN+U can choose the wrong magnetic order, or give one to a crystal that really has none.", "With a U, an order of the d orbitals can distort a crystal far more than it really does."], "caution": "The crystal's structure or ground state is in some doubt; see the notes after the results.", "structure": {"cell": {"a": 4.774, "b": 5.493, "c": 6.722, "alpha": 102.73, "beta": 109.42, "gamma": 90.4}, "sites": [["Co", "2i", 0.1004, 0.2168, 0.2172], ["Co", "2i", 0.3912, 0.2882, 0.7823], ["F", "2i", 0.0186, 0.4656, 0.7177], ["F", "2i", 0.1618, 0.9583, 0.7073], ["F", "2i", 0.2183, 0.8801, 0.0916], ["F", "2i", 0.3652, 0.3654, 0.0954], ["F", "2i", 0.4027, 0.2457, 0.4873]], "relaxed_in": "r²SCAN+U (U = 2.3 eV on Co)", "starting_structure": "a calculated one from the Alexandria database"}, "values": {"filled_shells": {"Co 3d": {"electrons_per_atom": 6.9, "centre_eV": -3.77, "lower_mark_eV": -7.6, "upper_mark_eV": -0.4}, "F 2p": {"electrons_per_atom": 5.7, "centre_eV": -3.9, "lower_mark_eV": -6.1, "upper_mark_eV": -2.0}}, "shares_within_0.3_eV_of_the_valence_band_top_percent": {"Co 3d": 86, "F 2p": 14}, "shares_within_0.3_eV_of_the_conduction_band_bottom_percent": {"Co 3d": 83, "F 2p": 16, "the rest": 1}, "shares_of_the_highest_filled_state_percent": {"Co 3d": 81, "F 2p": 19}, "shares_of_the_lowest_empty_state_percent": {"Co 3d": 85, "F 2p": 12, "the rest": 3}, "other_spins_edge_below_the_valence_band_top_eV": 0.66, "other_spins_edge_above_the_conduction_band_bottom_eV": 3.06, "top_and_bottom_have_opposite_spins": true}, "ground_state": {"method": "r²SCAN+U", "program": "our DFT code", "energy_above_hull_meV_per_atom": 28, "magnetic_order": "ferrimagnetic"}, "notes_on_the_results": {"notes": ["The remaining notes are on the crystal's structure and ground state.", "The crystal's relaxation began in space group C2/c with 14 atoms in the primitive cell, and didn't keep that symmetry.", "The electrons with a U may settle in several states, and this is the lowest that a search found in this cell."]}, "run_times": {"this_property": ["Our DFT code, r²SCAN+U single point with density of states (14 atoms, 210 k-points, 1,287-point k-mesh for the density of states, spin-polarised): 2.4 min on 16 vCPUs (AMD EPYC)."]}}